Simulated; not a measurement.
{"formula": "AgZr2(PO4)3", "space_group": "R-3c", "property": "Seebeck coefficient against doping and temperature", "of": {"carriers": "holes"}, "method": {"name": "Boltzmann equation at a constant relaxation time, on r²SCAN's bands with spin–orbit coupling", "program": "The DFT code and BoltzTraP2 26.3.1", "known_error": "In our only tests with gaps over 1 eV in r²SCAN, on three oxides and TiCoSb, whose gaps reach 2.2 eV, it fell short of all 14 measured coefficients, typically by a third."}, "notes": ["BoltzTraP2 interpolated the bands from 19 k-points that symmetry leaves distinct, and misses further points near the edges by about 4 meV.", "Each mass is that of one parabolic band with as many holes and the same conductivity or Seebeck coefficient.", "The values without an axis are for grains of all orientations side by side.", "While one sign of carrier conducts, the coefficient depends on how the relaxation time changes with energy, and not on its length. The second set of values has scattering in proportion to the density of states, which in doped crystals missed measurements by more, nearly always falling short, and sometimes had the wrong sign.", "Doping only moves the Fermi level in the static crystal's bands, which is crude at 10²¹ per cm³. Phonon drag and polarons are left out, and whether the crystal can be so doped or so heated isn't calculated.", "The remaining notes are on the crystal's structure and ground state.", "r²SCAN puts Cu's and Ag's filled d levels too high, so such a compound's gap is typically 0.8 to 1.5 eV too narrow, and can close."], "caution": "Some of these results are doubtful; see the notes after them.", "values": {"net_doping_per_cm3": [1e+18, 1e+19, 1e+20, 1e+21], "seebeck_coefficient_microvolt_per_K": {"300 K": [695, 497, 303, 135], "600 K": [775, 577, 379, 184], "900 K": [800, 601, 402, 202]}, "seebeck_coefficient_with_scattering_by_density_of_states_microvolt_per_K": {"300 K": [601, 404, 211, 58], "600 K": [712, 514, 317, 130], "900 K": [758, 560, 362, 166]}, "seebeck_coefficient_by_axis_microvolt_per_K": {"a": {"300 K": [695, 497, 303, 130], "600 K": [772, 573, 375, 179], "900 K": [797, 598, 400, 199]}, "c": {"300 K": [694, 497, 304, 138], "600 K": [778, 579, 382, 186], "900 K": [801, 603, 404, 204]}}, "conductivity_over_relaxation_time_1e18_per_ohm_m_s": {"300 K": [0.0051, 0.051, 0.49, 3.8], "600 K": [0.0029, 0.029, 0.29, 2.5], "900 K": [0.002, 0.02, 0.2, 1.8]}, "conductivity_over_relaxation_time_by_axis_1e18_per_ohm_m_s": {"a": {"300 K": [0.0031, 0.031, 0.3, 2.3], "600 K": [0.0017, 0.017, 0.17, 1.5], "900 K": [0.0012, 0.012, 0.12, 1.0]}, "c": {"300 K": [0.0091, 0.091, 0.87, 6.7], "600 K": [0.0053, 0.053, 0.52, 4.6], "900 K": [0.0036, 0.036, 0.36, 3.3]}}, "fermi_level_below_the_valence_band_top_eV": {"300 K": [-0.14, -0.09, -0.02, 0.05], "600 K": [-0.36, -0.24, -0.12, 0.0], "900 K": [-0.6, -0.42, -0.24, -0.05]}, "conductivity_mass_in_electron_masses": {"300 K": [5.5, 5.6, 5.8, 7.4], "600 K": [9.7, 9.7, 9.8, 11], "900 K": [14, 14, 14, 16]}, "seebeck_mass_in_electron_masses": {"300 K": [4.8, 4.8, 4.9, 5.3], "600 K": [4.4, 4.4, 4.4, 4.2], "900 K": [3.6, 3.6, 3.5, 3.3]}, "highest_power_factor_over_relaxation_time_1e10_W_per_m_K2_s": {"300 K": 7.1, "600 K": 8.5, "900 K": 7.3}, "doping_at_that_power_factor_per_cm3": {"300 K": 7e+20, "600 K": 9e+20, "900 K": 1e+21}, "seebeck_coefficient_at_that_power_factor_microvolt_per_K": {"300 K": 163, "600 K": 190, "900 K": 202}, "gap_of_these_bands_eV": 4.35}, "structure": {"cell": {"a": 8.877, "c": 22.802}, "sites": [["Ag", "6b", 0, 0, 0], ["Zr", "12c", 0, 0, 0.1449], ["P", "18e", 0.2896, 0, 0.25], ["O", "36f", 0.0156, 0.1992, 0.1951], ["O", "36f", 0.0248, 0.1957, 0.9127]], "relaxed_in": "r²SCAN", "starting_structure": "a calculated one from the Materials Cloud three-dimensional crystals database, as copied in the data set Massive Atomic Diversity"}, "ground_state": {"method": "r²SCAN", "program": "dft", "energy_above_hull_meV_per_atom": 0, "magnetic_order": "none"}, "notes_on_the_results": {"notes": ["The holes are so heavy that they may hop rather than move in bands, which the calculation assumes.", "The bands have a gap of 4.35 eV, against a gap of 4.42 eV without spin–orbit coupling.", "Within 0.3 eV of their top, the valence bands have maxima at Γ (one valley), at Γ (one valley, 0.07 eV lower), at a point near k = (0.27, 0, 0.02) (one valley, 0.14 eV lower) and at the zone-boundary point k = (0.5, 0, 0.5) (3 valleys, 0.21 eV lower). Here k is in the reciprocal axes of the conventional cell. Valleys with a barrier of under 15 meV between them count as one.", "The highest power factor is sought among the dopings of 10¹⁷ to 10²¹ per cm³ that give the coefficient the carriers' own sign, and leave the Fermi level within 0.5 eV of the gap. At 900 K it is still rising at one of those limits."]}, "run_times": {"this_property": ["r²SCAN+SOC single point with band energies, 2 runs (36 atoms, 25 k-points): 29 s (bands at 16 k-points) and 44 s (bands at 27 k-points) on 16 vCPUs (AMD EPYC).", "BoltzTraP2, band interpolation and Boltzmann transport (36 atoms, 28 bands, 19 irreducible k-points): 5 s on 4 vCPUs (AMD EPYC).", "BoltzTraP2, band interpolation and search for valleys (36 atoms, 28 bands, 19 irreducible k-points): 2 s on 4 vCPUs (AMD EPYC).", "Together these used 20 vCPU-minutes."]}}